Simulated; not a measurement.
{"formula": "HfCo6Ge6", "space_group": "P6/mmm", "property": "relaxed structure and formation energy", "method": {"name": "r²SCAN", "program": "dft", "known_error": "On alloys and other crystals with few anions or none in our tests, it missed measured formation enthalpies by 0.05 eV per atom and volumes by 1.5% on average. Its competing phases and elements may have used one too. Put on one zero, their energies agreed within 0.13 meV per atom in nine of ten, but about one magnetic run in fifty ended in another state."}, "notes": ["A learned potential took the relaxation's first steps, and DFT finished it. No distortion of lower symmetry was looked for, except any that an order of spins or orbitals brings, so the crystal may be unstable against one.", "The values with spin–orbit coupling rest on a further run, with no atom moved. All the others leave it out.", "The hull is built from a list of measured and predicted phases of these elements, in the same method. Most of those were relaxed by a learned potential and then loosely by DFT, which in a few left the potential's cell as it was.", "In our tests the cohesive energies of 22 transition metals missed by 0.4 eV per atom on average, and a compound carries its elements' errors in proportion.", "The states at the Fermi level are averaged over about 0.1 eV.", "A label such as Ge1 counts that element's sites, in the structure's order.", "The formation energy is relative to hcp Hf, ferromagnetic fcc Co (lower in r²SCAN than its usual form) and diamond Ge.", "Our list of phases has no other structure of this formula, so none was compared.", "r²SCAN puts the magnetic metals Cr, Fe and Co too low in energy beside many of their compounds, so one that has been made can seem unstable, most of all where that element is among its competing phases. In our tests, the formation energies of CoSb, Co₂P, Zr₂Co, HfCo₂, FeGe, FeSi and Cr₃Si lay about 0.1 to 0.2 eV per atom above measured ones, but those of Pt's alloys with Cr or Fe (CrPt₃, FePt, FePt₃ and Fe₃Pt) lay about as far below."], "values": {"formation_energy_eV_per_atom": -0.16, "energy_above_hull_meV_per_atom": 74, "cohesive_energy_eV_per_atom": 4.62, "band_gap_eV": 0.0, "states_at_fermi_level_per_eV_per_atom": 0.5, "unenhanced_sommerfeld_coefficient_mJ_per_K2_per_mol_of_atoms": 1.17, "density_g_per_cm3": 9.64, "volume_Å3_per_atom": 12.83, "magnetic_order": "none", "list_of_orders": [{"order": "no moments", "energy_meV_per_magnetic_atom": 0}, {"order": "parallel spins (0.2 to 1.2 μB on only 2/3 of the Co)", "energy_meV_per_magnetic_atom": 58}, {"order": "parallel spins (0.2 to 1.1 μB on only 5/6 of the Co)", "energy_meV_per_magnetic_atom": 59}, {"order": "spins opposed in half of the Co–Co pairs at 3.84 Å (1.2 μB on Co)", "energy_meV_per_magnetic_atom": 104}], "formation_energy_with_spin_orbit_eV_per_atom": -0.159, "band_gap_with_spin_orbit_eV": 0.0, "states_at_fermi_level_with_spin_orbit_per_eV_per_atom": 0.5, "dimensions_of_bonding": 3, "is_polar": false, "nearest_neighbours_Å": {"Co–Ge": 2.4, "Ge–Ge": 2.46, "Hf–Ge": 2.61}, "neighbours": {"Hf": "8 Ge (2 at 2.61 and 6 at 2.89 Å) and 12 Co at 3.15 Å", "Co": "6 Ge (4 at 2.40 and 2 at 2.60 Å), 4 Co at 2.50 Å and 2 Hf at 3.15 Å [distorted icosahedron]", "Ge1": "6 Co at 2.40 Å, 3 Hf at 2.89 Å and 3 Ge at 2.89 Å", "Ge2": "6 Co at 2.40 Å", "Ge3": "1 Ge at 2.46 Å, 6 Co at 2.60 Å and 1 Hf at 2.61 Å"}, "lowest_mixture_of_other_formulas": [{"formula": "CoGe", "space_group": "Pnma", "share_of_atoms": 0.654, "formation_energy_eV_per_atom": -0.104, "structure_is_by_analogy": true}, {"formula": "Hf4Co7Ge6", "space_group": "Im-3m", "share_of_atoms": 0.327, "formation_energy_eV_per_atom": -0.505, "structure_is_from": "the Materials Project"}, {"formula": "Ge", "share_of_atoms": 0.019}], "energy_above_that_mixture_meV_per_atom": 74}, "structure": {"cell": {"a": 5.006, "c": 7.682}, "sites": [["Hf", "1a", 0, 0, 0], ["Co", "6i", 0.5, 0, 0.2499], ["Ge", "2c", "1/3", "2/3", 0], ["Ge", "2d", "1/3", "2/3", 0.5], ["Ge", "2e", 0, 0, 0.34]], "relaxed_in": "r²SCAN", "before_relaxation": {"source": "a calculated one from the Materials Project", "space_group": "P6/mmm", "cell": {"a": 5.047, "c": 7.797}, "sites": [["Hf", "1a", 0, 0, 0], ["Co", "6i", 0.5, 0, 0.249], ["Ge", "2c", "1/3", "2/3", 0], ["Ge", "2d", "1/3", "2/3", 0.5], ["Ge", "2e", 0, 0, 0.3396]]}}, "notes_on_the_results": {"notes": ["The relaxed crystal is itself among the listed phases, one from the Materials Project, and the Materials Project or the COD lists a sample in its space group.", "This is the lowest state found from 11 collinear starts. The list's distances and energies, per magnetic atom, are from rougher runs with fewer k-points, on the structure relaxed from parallel spins. The atoms that count as magnetic here are half of the Co."]}, "run_times": {"relaxation_and_ground_state": ["r²SCAN single point, 8 runs (13 atoms): from 11 s (245 k-points, light settings) to 36 s (245 k-points, spin-polarised, light settings) on 4 vCPUs, summing to 2.9 min.", "r²SCAN single point, 8 runs (spin-polarised, light settings): from 13 s to 27 s (both of those: 13 atoms, 245 k-points) on 16 vCPUs (AMD EPYC), summing to 2.8 min.", "r²SCAN relaxation, 3 runs: from 8 s (13 atoms, 320 k-points, 6 steps) to 29 s (26 atoms, 192 k-points, spin-polarised, 5 steps) on 16 vCPUs (AMD EPYC), summing to 66 s.", "r²SCAN single point with band energies (13 atoms, 320 k-points, bands at 129 k-points): 12 s on 16 vCPUs (AMD EPYC).", "r²SCAN single point with density of states (13 atoms, 144 k-points, 1,152-point k-mesh for the density of states): 26 s on 4 vCPUs (AMD EPYC).", "r²SCAN+SOC single point with density of states (13 atoms, 144 k-points, 1,152-point k-mesh for the density of states): 23 s on 16 vCPUs (Intel Xeon).", "Together these used 84 vCPU-minutes."]}}